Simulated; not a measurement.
{"formula": "Nb2Ni2Rh", "space_group": "P4/mbm", "property": "Bader charges", "method": {"name": "r²SCAN, with Bader's analysis of the density", "program": "our DFT code", "known_error": "In our tests on over 100 crystals, our DFT code's and VASP's mean charges of an element differed by 0.01 e in the median, and by about 0.3 e at most, in perchlorates, where our DFT code's match a calculation with all the electrons."}, "notes": ["A Bader charge is not an oxidation state: in a salt it's usually smaller, and in an alloy it also counts how the atoms share the space.", "Our own script averages the atoms' charges, and gives any maximum of the density on a bond between two like atoms of a non-metal or metalloid to those atoms.", "Electrons between the atoms, as in an electride, count as an atom's unless the density has a maximum there."], "values": {"mean_charges_e": {"Nb": 1.33, "Ni": -0.89, "Rh": -0.86}, "mean_basin_volumes_Å3": {"Nb": 13.0, "Ni": 13.2, "Rh": 18.3}}, "structure": {"cell": {"a": 6.704, "c": 3.139}, "sites": [["Nb", "4g", 0.1768, 0.6768, 0], ["Ni", "4h", 0.3747, 0.8747, 0.5], ["Rh", "2b", 0, 0, 0.5]], "relaxed_in": "r²SCAN", "starting_structure": "a calculated one from the Alexandria database"}, "ground_state": {"method": "r²SCAN", "program": "our DFT code", "energy_above_hull_meV_per_atom": 27, "magnetic_order": "none"}, "run_times": {"this_property": ["Our DFT code, r²SCAN single point with Bader charges (10 atoms, 648 k-points): 40 s on 4 vCPUs (Intel Xeon)."]}}